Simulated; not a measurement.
{"material": "Na(110) on Pd₂Si(11−21) (Fe₂P structure)", "family": "metal films on silicides and a germanide", "design": {"metal": "Na(110)", "substrate": "Pd2Si(11-21)"}, "interface": "Na(110) on Pd₂Si(11−21) (Fe₂P structure)", "metal_structure": "bcc", "model": "A clean film on a clean face, at 0 K. It is strained to a common cell with at least six of its atoms to a layer, and never to a smaller one or a multiple of that, even where the two lattices match, so it usually meets the face at many different sites. The work of adhesion is the work to part them, or twice the metal's surface energy if that is less. The contact angle follows from it by the Young–Dupré equation.", "method": "r²SCAN+rVV10 with PAW at 450 eV, in the DFT code. The learned potential PET-MAD searched for the face's reconstruction and the film's placing, and DFT relaxed the lowest that it found, with the ceramic's lower half held and the film's outer layers rigid. There is no dipole correction. Each material's crystal and surface energy, and an insulator's band edges, were calculated once beforehand, and aren't among this design's timed runs.", "check_against_measurements": {"summary": "No measurement of wetting was found for these crystals, so the values are unchecked. On insulating oxides and halides, the same method's changes were 0.73 J/m² off, against 0.84 for predicting none.", "properties": {}}, "known_limit": "The work to part is the strained film's, while the metal's surface energy is the unstrained one. The contact angle, the cap on the work of adhesion and any interface energy therefore mix the two, and may be biased where the strain changes the film's area by over 5%, as it does in this cell. The size of that bias wasn't calculated.", "warnings": ["To fit the cell, the film is strained by over 7% in one direction, far more than a thick film would hold. The work to part is that strained film's, while the metal's surface energy, which sets the contact angle and caps the work of adhesion, is the unstrained one."], "caution": "Some of these results are doubtful; see the notes after them.", "work_of_adhesion_J_per_m2": 0.53, "work_to_part_J_per_m2": 1.5, "work_to_part_before_sides_relax_J_per_m2": 1.62, "work_to_part_by_PET_MAD_J_per_m2": 1.28, "given_back_as_sides_relax_J_per_m2": {"film": 0.07, "ceramic": 0.05}, "contact_angle_degrees": 0, "metal_surface_energy_J_per_m2": 0.26, "ceramic_surface_energy_mean_of_both_faces_J_per_m2": 1.76, "first_layer_above_highest_ceramic_atom_angstrom": 2.05, "first_layer_to_nearest_ceramic_atom": {"Na–Si": {"least_angstrom": 2.96, "mean_angstrom": 3.12, "film_atoms": 8, "film_atoms_near_the_least": 8, "near_means_within_angstrom": 0.35}, "Na–Pd": {"least_angstrom": 2.82, "mean_angstrom": 2.9, "film_atoms": 8, "film_atoms_near_the_least": 8, "near_means_within_angstrom": 0.35}}, "in_the_top_angstrom_of_a_cell_of_the_bare_face": "3 Si and 6 Pd", "area_angstrom2": 106.2, "film_principal_strains": [0.0791, -0.0178], "angle_as_laid_between_film_shortest_in_plane_bond_and_face_shortest_repeat_degrees": 0.0, "k_mesh": [4, 2, 1], "crystals": ["Pd₂Si is indexed in P-62m, with a = 6.460 Å, c = 3.479 Å, as DFT relaxed it. It started from the Crystallography Open Database's entry 9017376, which PET-MAD relaxed first."], "structure_relaxed_by_PET_MAD": {"cell_angstrom": [[-1.195, 7.239, 0.0], [-14.675, 0.0, 0.0], [0.0, 0.0, 30.341]], "elements": ["Si", "Si", "Pd", "Pd", "Pd", "Pd", "Pd", "Pd", "Pd", "Pd", "Pd", "Pd", "Pd", "Pd", "Si", "Si", "Si", "Si", "Si", "Si", "Pd", "Pd", "Pd", "Pd", "Pd", "Pd", "Pd", "Pd", "Pd", "Pd", "Pd", "Pd", "Si", "Si", "Si", "Si", "Si", "Si", "Pd", "Pd", "Pd", "Pd", "Pd", "Pd", "Pd", "Pd", "Pd", "Pd", "Pd", "Pd", "Si", "Si", "Si", "Si", "Si", "Si", "Pd", "Pd", "Pd", "Pd", "Pd", "Pd", "Pd", "Pd", "Pd", "Pd", "Pd", "Pd", "Si", "Si", "Si", "Si", "Na", "Na", "Na", "Na", "Na", "Na", "Na", "Na", "Na", "Na", "Na", "Na", "Na", "Na", "Na", "Na", "Na", "Na", "Na", "Na", "Na", "Na", "Na", "Na", "Na", "Na", "Na", "Na", "Na", "Na", "Na", "Na"], "positions_angstrom": [[-2.716, 5.429, 5.525], [-10.053, 5.429, 5.525], [-1.208, 7.215, 5.5], [-8.545, 7.215, 5.5], [-5.595, 2.074, 5.972], [-12.932, 2.074, 5.972], [-5.034, 4.941, 5.963], [-12.371, 4.941, 5.963], [-2.824, 3.063, 5.966], [-10.161, 3.063, 5.966], [-2.591, 0.247, 6.527], [-9.928, 0.247, 6.527], [-7.85, 4.726, 6.533], [-15.187, 4.726, 6.533], [-0.731, 2.037, 6.469], [-8.068, 2.037, 6.469], [-6.381, 6.849, 6.421], [-13.719, 6.849, 6.421], [-4.485, 3.353, 7.716], [-11.822, 3.353, 7.716], [-2.925, 5.198, 7.933], [-10.262, 5.198, 7.933], [-7.305, 0.107, 8.315], [-14.642, 0.107, 8.315], [-6.812, 2.895, 8.343], [-14.149, 2.895, 8.343], [-4.584, 0.98, 8.31], [-11.921, 0.98, 8.31], [-2.254, 2.586, 8.727], [-9.591, 2.586, 8.727], [-5.613, 5.437, 8.727], [-12.95, 5.437, 8.727], [-3.669, 7.206, 8.978], [-11.006, 7.206, 8.978], [-0.825, 4.793, 8.978], [-8.162, 4.793, 8.978], [-6.191, 1.368, 10.144], [-13.528, 1.368, 10.147], [-4.612, 3.239, 10.26], [-11.947, 3.238, 10.255], [-2.832, 5.338, 10.761], [-10.16, 5.33, 10.76], [-1.156, 0.877, 10.794], [-8.495, 0.874, 10.787], [-7.462, 6.242, 10.717], [-14.804, 6.242, 10.719], [-7.354, 3.42, 11.082], [-14.683, 3.42, 11.084], [-3.927, 0.551, 10.972], [-11.268, 0.552, 10.972], [-5.305, 5.268, 11.407], [-12.644, 5.268, 11.398], [-2.493, 2.837, 11.318], [-9.837, 2.829, 11.333], [-1.655, 6.564, 12.706], [-8.99, 6.562, 12.696], [-6.076, 1.195, 12.659], [-13.415, 1.193, 12.67], [-4.665, 3.533, 13.253], [-12.005, 3.536, 13.236], [-4.047, 6.33, 13.209], [-11.385, 6.333, 13.197], [-1.912, 4.208, 13.207], [-9.251, 4.212, 13.215], [-6.831, 5.614, 13.362], [-14.168, 5.615, 13.36], [-1.342, 1.438, 13.572], [-8.682, 1.439, 13.556], [-7.061, 3.246, 13.587], [-14.399, 3.25, 13.595], [-3.708, 1.327, 13.298], [-11.049, 1.328, 13.304], [-18.275, 10.06, 15.816], [-18.177, 13.554, 15.629], [-21.418, 12.134, 15.806], [-22.784, 15.559, 15.558], [-25.48, 10.065, 15.841], [-24.311, 6.348, 15.604], [-28.666, 12.195, 15.766], [-28.908, 8.428, 15.591], [-16.119, 11.092, 18.821], [-15.525, 7.465, 18.967], [-19.789, 11.779, 19.006], [-19.326, 8.108, 18.823], [-23.746, 12.933, 18.858], [-23.146, 9.314, 18.869], [-27.624, 14.144, 18.815], [-27.131, 10.476, 18.989], [-17.689, 9.703, 21.864], [-18.286, 13.322, 21.864], [-21.507, 10.608, 21.864], [-22.104, 14.227, 21.864], [-25.325, 11.512, 21.864], [-24.727, 7.893, 21.864], [-29.143, 12.418, 21.864], [-28.545, 8.798, 21.864], [-16.078, 11.06, 24.841], [-15.481, 7.44, 24.841], [-19.896, 11.965, 24.841], [-19.299, 8.345, 24.841], [-23.714, 12.87, 24.841], [-23.117, 9.25, 24.841], [-27.532, 13.775, 24.841], [-26.935, 10.155, 24.841]]}, "structure_relaxed_by_DFT": {"cell_angstrom": [[-1.195, 7.239, 0.0], [-14.675, 0.0, 0.0], [0.0, 0.0, 30.341]], "elements": ["Si", "Si", "Pd", "Pd", "Pd", "Pd", "Pd", "Pd", "Pd", "Pd", "Pd", "Pd", "Pd", "Pd", "Si", "Si", "Si", "Si", "Si", "Si", "Pd", "Pd", "Pd", "Pd", "Pd", "Pd", "Pd", "Pd", "Pd", "Pd", "Pd", "Pd", "Si", "Si", "Si", "Si", "Si", "Si", "Pd", "Pd", "Pd", "Pd", "Pd", "Pd", "Pd", "Pd", "Pd", "Pd", "Pd", "Pd", "Si", "Si", "Si", "Si", "Si", "Si", "Pd", "Pd", "Pd", "Pd", "Pd", "Pd", "Pd", "Pd", "Pd", "Pd", "Pd", "Pd", "Si", "Si", "Si", "Si", "Na", "Na", "Na", "Na", "Na", "Na", "Na", "Na", "Na", "Na", "Na", "Na", "Na", "Na", "Na", "Na", "Na", "Na", "Na", "Na", "Na", "Na", "Na", "Na", "Na", "Na", "Na", "Na", "Na", "Na", "Na", "Na"], "positions_angstrom": [[-2.716, 5.429, 5.525], [-10.053, 5.429, 5.525], [-1.208, 7.215, 5.5], [-8.545, 7.215, 5.5], [-5.595, 2.074, 5.972], [-12.932, 2.074, 5.972], [-5.034, 4.941, 5.963], [-12.371, 4.941, 5.963], [-2.824, 3.063, 5.966], [-10.161, 3.063, 5.966], [-2.591, 0.247, 6.527], [-9.928, 0.247, 6.527], [-7.85, 4.726, 6.533], [-15.187, 4.726, 6.533], [-0.731, 2.037, 6.469], [-8.068, 2.037, 6.469], [-6.381, 6.849, 6.421], [-13.719, 6.849, 6.421], [-4.485, 3.353, 7.716], [-11.822, 3.353, 7.716], [-2.925, 5.198, 7.933], [-10.262, 5.198, 7.933], [-7.305, 0.107, 8.315], [-14.642, 0.107, 8.315], [-6.812, 2.895, 8.343], [-14.149, 2.895, 8.343], [-4.584, 0.98, 8.31], [-11.921, 0.98, 8.31], [-2.254, 2.586, 8.727], [-9.591, 2.586, 8.727], [-5.613, 5.437, 8.727], [-12.95, 5.437, 8.727], [-3.669, 7.206, 8.978], [-11.006, 7.206, 8.978], [-0.825, 4.793, 8.978], [-8.162, 4.793, 8.978], [-6.196, 1.363, 10.126], [-13.533, 1.364, 10.13], [-4.602, 3.224, 10.239], [-11.939, 3.226, 10.239], [-2.871, 5.377, 10.764], [-10.202, 5.37, 10.762], [-1.155, 0.908, 10.799], [-8.492, 0.904, 10.794], [-7.491, 6.248, 10.71], [-14.832, 6.249, 10.711], [-7.324, 3.441, 11.059], [-14.657, 3.443, 11.06], [-3.92, 0.51, 10.94], [-11.26, 0.516, 10.943], [-5.33, 5.256, 11.376], [-12.668, 5.258, 11.373], [-2.462, 2.892, 11.241], [-9.803, 2.882, 11.248], [-1.666, 6.569, 12.699], [-9.0, 6.565, 12.693], [-6.07, 1.223, 12.58], [-13.409, 1.222, 12.589], [-4.68, 3.568, 13.186], [-12.016, 3.567, 13.188], [-4.086, 6.364, 13.169], [-11.421, 6.362, 13.162], [-1.91, 4.194, 13.143], [-9.248, 4.192, 13.144], [-6.84, 5.603, 13.308], [-14.176, 5.608, 13.307], [-1.307, 1.426, 13.592], [-8.647, 1.424, 13.578], [-7.062, 3.256, 13.572], [-14.399, 3.263, 13.573], [-3.655, 1.405, 13.197], [-11.0, 1.398, 13.208], [-18.249, 10.09, 15.786], [-18.179, 13.562, 15.589], [-21.367, 12.189, 15.749], [-22.784, 15.538, 15.444], [-25.514, 10.089, 15.801], [-24.325, 6.329, 15.568], [-28.688, 12.214, 15.743], [-28.917, 8.399, 15.486], [-16.123, 11.116, 18.767], [-15.524, 7.486, 18.904], [-19.809, 11.767, 18.967], [-19.344, 8.114, 18.77], [-23.755, 12.91, 18.818], [-23.131, 9.306, 18.796], [-27.603, 14.137, 18.796], [-27.128, 10.484, 18.956], [-17.69, 9.702, 21.84], [-18.288, 13.321, 21.84], [-21.508, 10.606, 21.84], [-22.106, 14.226, 21.84], [-25.326, 11.511, 21.84], [-24.729, 7.892, 21.84], [-29.144, 12.416, 21.84], [-28.547, 8.797, 21.84], [-16.08, 11.059, 24.816], [-15.483, 7.439, 24.816], [-19.898, 11.964, 24.816], [-19.301, 8.344, 24.816], [-23.716, 12.869, 24.816], [-23.119, 9.249, 24.816], [-27.534, 13.774, 24.816], [-26.937, 10.154, 24.816]]}, "work_of_adhesion_is_capped": "The calculated work to part is larger than the metal's own work of cohesion, so the work of adhesion is the latter. The work to part is the interface's, and a margin of under about 0.1 J/m² doesn't settle which would break first.", "notes_on_the_results": {"warnings": ["The first layer's atoms have moved sideways against one another by 1.1 Å in rms, so that layer has turned or rearranged under the rest of the film, and the results are for that structure. In PET-MAD this placing takes 1.28 J/m² to part, against a median of 1.28 for all 16."]}, "run_times": ["search of a film's placings with PET-MAD (104 atoms): 53 s on 16 vCPUs (AMD EPYC).", "r²SCAN+rVV10 relaxation of a slab, 5 runs (32 to 104 atoms): 25 to 351 s each on 16 vCPUs (AMD EPYC, Intel Xeon)."]}